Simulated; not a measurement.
{"formula": "Cu2GeO3", "space_group": "Imm2", "property": "electronic permittivity and Born charges", "method": {"name": "HSE06 perturbation theory, with the ions held, on the structure from r²SCAN", "program": "dft", "known_error": "In our tests of HSE06 on 19 crystals without moments, the electronic permittivity was typically 2% from the measured one, and at worst 35% too low."}, "notes": ["HSE06, or a U, can also open a gap in a crystal that is really a metal, and an insulator's response then doesn't apply to it.", "The indices and the reflectance, at normal incidence, hold well below the gap and above the vibrations, and the polarisability is by Clausius and Mossotti's relation. A single permittivity is a mean over directions, and the single index and the reflectance follow from the mean electronic permittivity. The principal indices are listed lowest first, and the birefringence is their spread.", "Tensors have x along a and y in the plane of a and b, and a Born tensor is that of the atom at its site's listed position, with a row for each direction of the field. An element's sites are numbered in the structure's order.", "The structure's stability wasn't tested in HSE06.", "The remaining notes are on the crystal's structure and ground state.", "r²SCAN binds monovalent Cu in oxides too weakly against divalent Cu and the metal, by about 0.1 eV for each Cu atom in our test against measurement. So it makes Cu₂O unstable against CuO and Cu, though the real one is stable.", "r²SCAN puts Cu's and Ag's filled d levels too high, so such a compound's gap is typically 0.8 to 1.5 eV too narrow, and can close."], "caution": "Some of these results are doubtful; see the notes after them.", "structure": {"cell": {"a": 2.997, "b": 10.918, "c": 4.344}, "sites": [["Cu", "4d", 0, 0.28, 0], ["Ge", "2a", 0, 0, 0.032], ["O", "2b", 0, 0.5, 0.3044], ["O", "4d", 0, 0.1342, 0.254]], "relaxed_in": "r²SCAN", "starting_structure": "a calculated one from the Open Quantum Materials Database"}, "values": {"electronic_permittivity": 4.46, "refractive_index": 2.11, "principal_refractive_indices": [2.08, 2.115, 2.143], "birefringence": 0.062, "reflectance_below_the_gap": 0.128, "electronic_polarisability_Å3_per_formula_unit": 9.09, "electronic_permittivity_tensor": [[4.59, 0, 0], [0, 4.33, 0], [0, 0, 4.47]], "born_charges_e": [{"site": "Cu", "mean": 1.08, "tensor": [[1.13, 0, 0], [0, 1.12, -0.47], [0, -0.28, 1.0]]}, {"site": "Ge", "mean": 3.4, "tensor": [[3.74, 0, 0], [0, 3.95, 0], [0, 0, 2.52]]}, {"site": "O1", "mean": -2.01, "tensor": [[-2.7, 0, 0], [0, -1.77, 0], [0, 0, -1.56]]}, {"site": "O2", "mean": -1.77, "tensor": [[-1.65, 0, 0], [0, -2.2, -0.3], [0, -0.26, -1.48]]}]}, "ground_state": {"method": "r²SCAN", "program": "dft", "energy_above_hull_meV_per_atom": 200, "magnetic_order": "none"}, "notes_on_the_results": {"notes": ["The crystal has no gap in r²SCAN, and a separate run found one of 1.30 eV in HSE06.", "Where the gap without exact exchange is narrow or closed, as it is here, HSE06's electronic permittivity can be far off.", "The remaining notes are on the crystal's structure and ground state.", "Another structure of this formula, one built by analogy in space group P2_12_12_1, lies 30 meV per atom below the crystal."]}, "run_times": {"this_property": ["HSE06 single point (6 atoms, 128 k-points): 11 s on 16 vCPUs (AMD EPYC).", "HSE06 DFPT permittivity and Born charges with their ground state (6 atoms, 128 k-points): 6.6 min on 16 vCPUs (AMD EPYC).", "Together these used 1.8 vCPU-hours."]}}